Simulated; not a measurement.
{"formula": "Cu2Ag2Au7", "space_group": "Imm2", "property": "Mössbauer parameters", "of": {"nucleus": "197Au"}, "method": {"name": "r²SCAN", "program": "dft", "known_error": "Those of linear gold(I) were 11 to 38% too small, and those of square-planar gold(III) up to 1.9 mm/s off, most of all where the measured one is near zero."}, "notes": ["Spin–orbit coupling is left out, which can move the gradients at and beside Au. In our tests it moved some heavy elements' by next to nothing, and Bi's in Bi₂Se₃ by over half."], "caution": "Some of these results are doubtful; see the notes after them.", "structure": {"cell": {"a": 4.436, "b": 12.163, "c": 6.914}, "sites": [["Cu", "2a", 0, 0, 0], ["Cu", "2b", 0, 0.5, 0.1842], ["Ag", "4d", 0, 0.2046, 0.1893], ["Au", "2a", 0, 0, 0.3926], ["Au", "4d", 0, 0.1449, 0.7118], ["Au", "4d", 0, 0.3607, 0.9022], ["Au", "4d", 0, 0.3752, 0.4852]], "relaxed_in": "r²SCAN", "starting_structure": "a calculated one from the Alexandria database"}, "values": {"sites": {"Au1": {"isomer_shift_mm_per_s": null, "quadrupole_splitting_mm_per_s": 0.66, "Vzz_1e21_V_per_m2": 5.64, "asymmetry": 0.79, "Vzz_axis": "along c (towards a neighbouring Cu)"}, "Au2": {"isomer_shift_mm_per_s": null, "quadrupole_splitting_mm_per_s": 0.43, "Vzz_1e21_V_per_m2": 4.05, "asymmetry": 0.12, "Vzz_axis": "towards a neighbouring Cu"}, "Au3": {"isomer_shift_mm_per_s": null, "quadrupole_splitting_mm_per_s": 0.74, "Vzz_1e21_V_per_m2": 6.69, "asymmetry": 0.52, "Vzz_axis": "at 81° to its shortest bond (to Cu)"}, "Au4": {"isomer_shift_mm_per_s": null, "quadrupole_splitting_mm_per_s": 0.99, "Vzz_1e21_V_per_m2": 9.14, "asymmetry": 0.38, "Vzz_axis": "at 76° to its shortest bond (to Cu)"}}}, "ground_state": {"method": "r²SCAN", "program": "dft", "energy_above_hull_meV_per_atom": 84, "magnetic_order": "none"}, "notes_on_the_results": {"notes": ["The parameters are for atoms at rest. Velocities are for the γ ray of 77.3 keV. The splitting has the sign of eQVzz, for the ground level's tabulated quadrupole moment Q of +547 mb (Stone, IAEA, INDC(NDS)-0833, 2021). A site's number counts its element's sites in the structure's order.", "At Au1 the isomer shift comes out as +0.81 mm/s.", "At Au1, a coarser mesh of k-points changes the quadrupole splitting by 0.04 mm/s.", "At Au2 the isomer shift comes out as +0.18 mm/s.", "At Au3 the isomer shift comes out as +0.88 mm/s.", "At Au3, a coarser mesh of k-points changes the quadrupole splitting by 0.04 mm/s.", "At Au4 the isomer shift comes out as +1.19 mm/s.", "By Löwdin's projections in the DFT code, Au1's d orbitals hold 9.78 electrons, and dxy + dx²−y² − (dxz + dyz)/2 − dz² is −0.01, with z along the axis of Vzz; Au3's d orbitals hold 9.79 electrons, and dxy + dx²−y² − (dxz + dyz)/2 − dz² is −0.02, with z along the axis of Vzz; Au4's d orbitals hold 9.79 electrons, and dxy + dx²−y² − (dxz + dyz)/2 − dz² is −0.03, with z along the axis of Vzz. These counts move charge from anions to cations, so they compare only between sites with like neighbours, and to about 0.03 electron. A positive imbalance makes Vzz more positive, but uneven p orbitals, which aren't counted, often outweigh it.", "The isomer shift is against a source in Pt, from the density at the nucleus by a straight line that is fitted to the measured shifts of 12 sites. It misses those by nearly a fifth of their range, so the shift isn't given as a value."]}, "run_times": {"this_property": ["r²SCAN single point with electric field gradients (11 atoms, 1,080 k-points): 4.0 min on 4 vCPUs (Intel Xeon).", "r²SCAN single point with electric field gradients on a coarser k-mesh as a check (11 atoms, 480 k-points): 82 s on 4 vCPUs (Intel Xeon).", "r²SCAN single point (11 atoms, 480 k-points): 3.0 min on 4 vCPUs (Intel Xeon).", "Together these used 34 vCPU-minutes."]}}